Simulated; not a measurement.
{"material": "amorphous Sn₀.₆Zn₀.₄O₁.₆ on Si", "family": "amorphous insulators on silicon, germanium and other cubic channels", "design": {"channel": "Si", "host": "Sn", "guest": "Zn", "share": 0.4, "nitrogen": 0}, "what": "one periodic stack of amorphous Sn₀.₆Zn₀.₄O₁.₆ and Si(001), with two interfaces", "formula": "Sn30Zn20O96Si88", "method": "A stack is periodic, with two abrupt interfaces on Si(001), and has no native oxide, interlayer, hydrogen or fixed charge. The insulator has just enough extra anions to take the electrons of the faces' cut bonds. The insulator was melted and quenched between the faces by the learned potential PET-MAD, with every mass set to 25 u, under restraints that keep the channel whole, its back bonds free of anions, the anions apart and the film unpolarised. Then r²SCAN relaxed it for up to about eight steps at one k-point, with the channel's inner planes held, and lined up the two sides by the potentials at their atoms. The insulator's edges are medians over 6 cells of the glass alone, which PET-MAD quenched and r²SCAN relaxed. They are from PBE0 with 1/ε∞ of exact exchange, in one snapshot of PET-MAD's zero-point and 300 K vibrations. The channel's edges are HSE06's at r²SCAN's lattice, with the valence edge raised as spin–orbit coupling raises r²SCAN's. The code is our DFT code, but for the channel's lattice and spin–orbit shift and the glass's ε∞, which are VASP's.", "check_against_measurements": {"summary": "This method failed its check, against internal photoemission from one group on 12 channels and photoemission from seven groups on silicon. Between channels, a change in the insulator's conduction edge over the channel's valence edge was 0.68 eV off (root mean square), where 0.5 was allowed and predicting no change gives 0.70. A change of insulator was 0.69 eV off for electrons, against 0.64, and 0.87 for holes, against 0.92. Without silica, both were about twice as far off as predicting no change. Against internal photoemission, the conduction edges of insulators other than silica lay 0.5 eV too low on silicon, on average, and 0.5 eV too high on germanium. Barriers for holes were 0.7 eV too high on average, and Al₂O₃'s and HfO₂'s on silicon 0.9 to 2.3 eV too high. Nine of the alloy channels weren't compared, SiGe among them. The channel's gap, which the barrier for electrons subtracts, is unchecked, as are the density, the permittivity and the bonds.", "properties": {}}, "caveats": ["The potential feels no long-range field, and it sets where the ions near the interface end up, and so the interface's dipole. Melting eight pairs again in r²SCAN moved their mean barriers by up to 0.7 eV, and the standard errors leave that out.", "A stack has a gap if r²SCAN gives it over 0.3 eV at its one k-point. The others are averaged in, and the mean is unsound if they are the majority.", "By our own rule, a cell is partly crystallised if its cations' strongest Bragg peak is over half a perfect crystal's. Glassy ones have 0.15 to 0.4 of it, and some lie between.", "The hybrid's gaps of these glasses can miss those of real films by about 2 eV either way. Silica's is 9.9 eV against a measured 8.9 (Afanas'ev and Stesmans, 2000)."], "this_stack": {"electron_barrier_ev": null, "hole_barrier_ev": null, "r2scan_gap_at_one_k_point_ev": 0.084}, "mean_of_all_stacks": {"electron_barrier_ev": null, "hole_barrier_ev": null, "percent_with_a_gap": 0.0}, "partly_crystallised": false, "strongest_bragg_peak_of_the_cations": 0.26, "mean_atom_of_the_channel_faces": {"bonds_to_insulator_anions": 2.062, "bonds_to_insulator_cations": 0.0, "bonds_along_the_face": 0.0, "share_with_under_four_bonds": 0.0}, "largest_force_left_ev_angstrom": 0.097, "quench_ps": 13.8, "structure_from_learned_potential": {"lattice_angstrom": [[10.88, 0.0, 0.0], [0.0, 10.88, 0.0], [0.0, 0.0, 32.095]], "sites_fractional": [["Si", 0.971, 0.9837, 0.424], ["Si", 0.2669, 0.273, 0.4247], ["Si", 0.0323, 0.5103, 0.4282], ["Si", 0.1984, 0.7532, 0.4305], ["Si", 0.5252, 0.0358, 0.4245], ["Si", 0.7489, 0.2233, 0.4247], ["Si", 0.4873, 0.4691, 0.4261], ["Si", 0.7733, 0.7652, 0.43], ["Si", 0.1316, 0.3792, 0.3801], ["Si", 0.3772, 0.1321, 0.3817], ["Si", 0.1154, 0.88, 0.3805], ["Si", 0.3932, 0.618, 0.3831], ["Si", 0.6322, 0.3664, 0.3841], ["Si", 0.8736, 0.1202, 0.3781], ["Si", 0.6267, 0.8745, 0.3863], ["Si", 0.8754, 0.6163, 0.387], ["Si", 0.0024, 0.2514, 0.3395], ["Si", 0.2515, 0.0016, 0.3404], ["Si", 0.9941, 0.7454, 0.3403], ["Si", 0.2535, 0.5057, 0.3389], ["Si", 0.5032, 0.2523, 0.339], ["Si", 0.7465, 0.9943, 0.3387], ["Si", 0.5058, 0.7525, 0.3403], ["Si", 0.75, 0.4989, 0.3416], ["Si", 0.125, 0.125, 0.2966], ["Si", 0.375, 0.375, 0.2966], ["Si", 0.125, 0.625, 0.2966], ["Si", 0.375, 0.875, 0.2966], ["Si", 0.625, 0.125, 0.2966], ["Si", 0.875, 0.375, 0.2966], ["Si", 0.625, 0.625, 0.2966], ["Si", 0.875, 0.875, 0.2966], ["Si", 0.0, 0.0, 0.2542], ["Si", 0.25, 0.25, 0.2542], ["Si", 0.0, 0.5, 0.2542], ["Si", 0.25, 0.75, 0.2542], ["Si", 0.5, 0.0, 0.2542], ["Si", 0.75, 0.25, 0.2542], ["Si", 0.5, 0.5, 0.2542], ["Si", 0.75, 0.75, 0.2542], ["Si", 0.125, 0.375, 0.2119], ["Si", 0.375, 0.125, 0.2119], ["Si", 0.125, 0.875, 0.2119], ["Si", 0.375, 0.625, 0.2119], ["Si", 0.625, 0.375, 0.2119], ["Si", 0.875, 0.125, 0.2119], ["Si", 0.625, 0.875, 0.2119], ["Si", 0.875, 0.625, 0.2119], ["Si", 0.0, 0.25, 0.1695], ["Si", 0.25, 0.0, 0.1695], ["Si", 0.0, 0.75, 0.1695], ["Si", 0.25, 0.5, 0.1695], ["Si", 0.5, 0.25, 0.1695], ["Si", 0.75, 0.0, 0.1695], ["Si", 0.5, 0.75, 0.1695], ["Si", 0.75, 0.5, 0.1695], ["Si", 0.125, 0.125, 0.1271], ["Si", 0.375, 0.375, 0.1271], ["Si", 0.125, 0.625, 0.1271], ["Si", 0.375, 0.875, 0.1271], ["Si", 0.625, 0.125, 0.1271], ["Si", 0.875, 0.375, 0.1271], ["Si", 0.625, 0.625, 0.1271], ["Si", 0.875, 0.875, 0.1271], ["Si", 0.9984, 0.0015, 0.0858], ["Si", 0.2474, 0.2549, 0.0837], ["Si", 0.998, 0.4998, 0.0827], ["Si", 0.2539, 0.75, 0.0854], ["Si", 0.501, 0.9968, 0.0842], ["Si", 0.7485, 0.2504, 0.0826], ["Si", 0.5011, 0.4939, 0.0841], ["Si", 0.7513, 0.7499, 0.0836], ["Si", 0.1184, 0.3718, 0.0386], ["Si", 0.3758, 0.1268, 0.0439], ["Si", 0.1306, 0.8824, 0.0456], ["Si", 0.3769, 0.6214, 0.0435], ["Si", 0.6158, 0.3666, 0.0378], ["Si", 0.8766, 0.1217, 0.0418], ["Si", 0.6238, 0.8704, 0.0405], ["Si", 0.8744, 0.6274, 0.0389], ["Si", 0.014, 0.2213, 0.9952], ["Si", 0.2341, 0.0258, 0.0023], ["Si", 0.0284, 0.7461, 0.0021], ["Si", 0.2274, 0.5253, 0.0015], ["Si", 0.5113, 0.2051, 0.9929], ["Si", 0.736, 0.0124, 0.9993], ["Si", 0.5176, 0.7218, 0.9988], ["Si", 0.7264, 0.5137, 0.9991], ["O", 0.5129, 0.0454, 0.6747], ["Sn", 0.854, 0.8127, 0.6608], ["O", 0.4573, 0.0038, 0.4685], ["Sn", 0.1925, 0.9187, 0.7441], ["O", 0.39, 0.3607, 0.6746], ["O", 0.7991, 0.4869, 0.8661], ["Sn", 0.8718, 0.3819, 0.9129], ["Sn", 0.3346, 0.9259, 0.5022], ["O", 0.2449, 0.7298, 0.9055], ["O", 0.3775, 0.3237, 0.5937], ["O", 0.6309, 0.1166, 0.991], ["O", 0.9533, 0.4397, 0.7763], ["O", 0.4297, 0.1786, 0.8607], ["O", 0.3757, 0.3721, 0.439], ["O", 0.6918, 0.89, 0.6474], ["O", 0.6795, 0.5117, 0.7467], ["O", 0.6189, 0.5356, 0.6636], ["O", 0.5224, 0.0399, 0.7952], ["O", 0.1784, 0.1251, 0.8035], ["Sn", 0.4256, 0.7138, 0.8957], ["O", 0.9872, 0.7704, 0.5397], ["O", 0.7226, 0.8824, 0.8018], ["O", 0.2539, 0.8517, 0.7993], ["O", 0.688, 0.029, 0.7343], ["Zn", 0.8875, 0.6334, 0.8516], ["O", 0.0113, 0.8941, 0.7514], ["O", 0.6867, 0.0465, 0.8638], ["O", 0.0631, 0.5257, 0.5807], ["O", 0.7223, 0.2531, 0.8014], ["O", 0.4642, 0.5314, 0.8985], ["Zn", 0.3924, 0.7265, 0.5759], ["O", 0.4832, 0.2553, 0.7538], ["Sn", 0.7382, 0.3953, 0.6547], ["Sn", 0.6279, 0.9413, 0.5897], ["O", 0.5733, 0.704, 0.8569], ["O", 0.6318, 0.6264, 0.5489], ["Zn", 0.3525, 0.7049, 0.7744], ["O", 0.2196, 0.7346, 0.7291], ["O", 0.9977, 0.4975, 0.9329], ["O", 0.9807, 0.2678, 0.8569], ["O", 0.6192, 0.3895, 0.6042], ["O", 0.0568, 0.6581, 0.8645], ["O", 0.6374, 0.1274, 0.4385], ["Sn", 0.3715, 0.456, 0.8474], ["O", 0.7586, 0.454, 0.9559], ["O", 0.0265, 0.8143, 0.9565], ["O", 0.9633, 0.0098, 0.8912], ["Zn", 0.8155, 0.1008, 0.9086], ["Sn", 0.8669, 0.1975, 0.5762], ["O", 0.4871, 0.0655, 0.5815], ["Sn", 0.6724, 0.4434, 0.5404], ["O", 0.8425, 0.2629, 0.4599], ["O", 0.2329, 0.7582, 0.6043], ["O", 0.0997, 0.6118, 0.6559], ["O", 0.0091, 0.0357, 0.4698], ["Sn", 0.8026, 0.708, 0.5423], ["O", 0.8881, 0.4756, 0.6841], ["Sn", 0.5672, 0.6351, 0.7137], ["O", 0.1906, 0.2174, 0.4626], ["Sn", 0.7089, 0.0772, 0.6721], ["Sn", 0.0548, 0.7124, 0.5964], ["O", 0.4097, 0.6264, 0.6674], ["O", 0.9043, 0.0873, 0.8027], ["Sn", 0.0201, 0.4563, 0.6374], ["O", 0.1265, 0.1218, 0.9872], ["O", 0.1187, 0.0735, 0.7051], ["Zn", 0.1364, 0.1317, 0.5651], ["Zn", 0.632, 0.5326, 0.8728], ["O", 0.732, 0.7279, 0.4774], ["Sn", 0.5057, 0.9772, 0.7349], ["O", 0.017, 0.2581, 0.5405], ["O", 0.4742, 0.9061, 0.8867], ["O", 0.8027, 0.7744, 0.8827], ["O", 0.8644, 0.6952, 0.6088], ["O", 0.9331, 0.226, 0.7372], ["Sn", 0.858, 0.5594, 0.7432], ["O", 0.0223, 0.4352, 0.471], ["Zn", 0.0536, 0.9088, 0.5091], ["Sn", 0.3678, 0.1603, 0.7997], ["O", 0.1301, 0.6389, 0.9979], ["O", 0.3988, 0.555, 0.5787], ["O", 0.7398, 0.256, 0.9021], ["Zn", 0.8755, 0.8308, 0.78], ["Zn", 0.1777, 0.7392, 0.835], ["O", 0.1172, 0.6319, 0.4388], ["Sn", 0.3854, 0.0593, 0.9077], ["O", 0.8799, 0.0022, 0.6794], ["O", 0.4492, 0.1933, 0.9466], ["Zn", 0.5999, 0.2527, 0.8679], ["O", 0.4366, 0.5516, 0.7503], ["Sn", 0.3644, 0.3888, 0.7372], ["O", 0.2979, 0.9696, 0.9601], ["Sn", 0.0704, 0.1016, 0.8531], ["Zn", 0.0595, 0.0218, 0.6476], ["Zn", 0.6076, 0.3728, 0.7776], ["O", 0.7877, 0.973, 0.954], ["O", 0.4762, 0.8458, 0.6102], ["O", 0.5165, 0.3572, 0.5264], ["O", 0.3353, 0.0437, 0.7466], ["Zn", 0.9359, 0.0461, 0.7364], ["O", 0.2126, 0.0249, 0.8871], ["Zn", 0.0143, 0.2329, 0.4753], ["Sn", 0.1493, 0.5534, 0.9074], ["O", 0.8816, 0.8677, 0.4364], ["Sn", 0.3376, 0.4181, 0.5364], ["O", 0.2924, 0.9002, 0.6775], ["O", 0.7305, 0.2639, 0.5432], ["O", 0.1854, 0.3988, 0.7289], ["O", 0.4669, 0.7625, 0.9546], ["Sn", 0.4606, 0.4741, 0.63], ["O", 0.3388, 0.7127, 0.4203], ["O", 0.9454, 0.2467, 0.9518], ["O", 0.788, 0.7123, 0.709], ["O", 0.2641, 0.4974, 0.9545], ["O", 0.627, 0.623, 0.9913], ["O", 0.2158, 0.4183, 0.874], ["O", 0.0319, 0.8412, 0.6448], ["Sn", 0.0959, 0.2535, 0.7142], ["O", 0.7012, 0.2528, 0.6878], ["O", 0.7223, 0.1052, 0.6085], ["O", 0.3168, 0.3463, 0.7988], ["O", 0.2001, 0.8308, 0.4743], ["O", 0.2032, 0.9912, 0.5368], ["Zn", 0.8961, 0.8609, 0.9209], ["O", 0.4358, 0.7903, 0.5215], ["O", 0.8389, 0.5232, 0.5326], ["O", 0.5012, 0.7919, 0.7388], ["Sn", 0.3805, 0.9912, 0.6317], ["Sn", 0.9056, 0.2825, 0.7995], ["O", 0.8842, 0.666, 0.7916], ["O", 0.9872, 0.0725, 0.5942], ["Sn", 0.7111, 0.067, 0.7996], ["Zn", 0.279, 0.2626, 0.6381], ["O", 0.1049, 0.3008, 0.6529], ["Zn", 0.1677, 0.8831, 0.9248], ["O", 0.8765, 0.3517, 0.6143], ["O", 0.2338, 0.0972, 0.6203], ["Sn", 0.6565, 0.8635, 0.8613], ["Zn", 0.0007, 0.4436, 0.53], ["O", 0.7381, 0.8803, 0.5479], ["O", 0.5406, 0.5387, 0.466], ["Zn", 0.558, 0.6883, 0.4949], ["Sn", 0.2506, 0.7202, 0.6681], ["O", 0.5482, 0.402, 0.8354], ["Zn", 0.5429, 0.2314, 0.571], ["O", 0.3376, 0.634, 0.8316]]}, "structure_after_r2scan": {"lattice_angstrom": [[10.88, 0.0, 0.0], [0.0, 10.88, 0.0], [0.0, 0.0, 32.095]], "sites_fractional": [["Si", 0.9707, 0.9854, 0.4244], ["Si", 0.2665, 0.2758, 0.4256], ["Si", 0.0315, 0.5137, 0.4299], ["Si", 0.1966, 0.7571, 0.4304], ["Si", 0.5247, 0.0371, 0.4247], ["Si", 0.7484, 0.2249, 0.4244], ["Si", 0.487, 0.4714, 0.4257], ["Si", 0.7718, 0.7681, 0.4298], ["Si", 0.129, 0.3815, 0.3804], ["Si", 0.3752, 0.1324, 0.3816], ["Si", 0.1134, 0.8826, 0.3802], ["Si", 0.3916, 0.62, 0.3828], ["Si", 0.6316, 0.368, 0.3841], ["Si", 0.8745, 0.1216, 0.3783], ["Si", 0.6252, 0.8753, 0.3854], ["Si", 0.8744, 0.6174, 0.3869], ["Si", 0.0026, 0.252, 0.3397], ["Si", 0.251, 0.0014, 0.3404], ["Si", 0.9941, 0.7457, 0.3406], ["Si", 0.254, 0.5061, 0.3396], ["Si", 0.5032, 0.2522, 0.3396], ["Si", 0.7472, 0.9954, 0.3392], ["Si", 0.5047, 0.752, 0.34], ["Si", 0.7501, 0.4988, 0.3415], ["Si", 0.125, 0.125, 0.2966], ["Si", 0.375, 0.375, 0.2966], ["Si", 0.125, 0.625, 0.2966], ["Si", 0.375, 0.875, 0.2966], ["Si", 0.625, 0.125, 0.2966], ["Si", 0.875, 0.375, 0.2966], ["Si", 0.625, 0.625, 0.2966], ["Si", 0.875, 0.875, 0.2966], ["Si", 0.0, 0.0, 0.2542], ["Si", 0.25, 0.25, 0.2542], ["Si", 0.0, 0.5, 0.2542], ["Si", 0.25, 0.75, 0.2542], ["Si", 0.5, 0.0, 0.2542], ["Si", 0.75, 0.25, 0.2542], ["Si", 0.5, 0.5, 0.2542], ["Si", 0.75, 0.75, 0.2542], ["Si", 0.125, 0.375, 0.2119], ["Si", 0.375, 0.125, 0.2119], ["Si", 0.125, 0.875, 0.2119], ["Si", 0.375, 0.625, 0.2119], ["Si", 0.625, 0.375, 0.2119], ["Si", 0.875, 0.125, 0.2119], ["Si", 0.625, 0.875, 0.2119], ["Si", 0.875, 0.625, 0.2119], ["Si", 0.0, 0.25, 0.1695], ["Si", 0.25, 0.0, 0.1695], ["Si", 0.0, 0.75, 0.1695], ["Si", 0.25, 0.5, 0.1695], ["Si", 0.5, 0.25, 0.1695], ["Si", 0.75, 0.0, 0.1695], ["Si", 0.5, 0.75, 0.1695], ["Si", 0.75, 0.5, 0.1695], ["Si", 0.125, 0.125, 0.1271], ["Si", 0.375, 0.375, 0.1271], ["Si", 0.125, 0.625, 0.1271], ["Si", 0.375, 0.875, 0.1271], ["Si", 0.625, 0.125, 0.1271], ["Si", 0.875, 0.375, 0.1271], ["Si", 0.625, 0.625, 0.1271], ["Si", 0.875, 0.875, 0.1271], ["Si", 0.9972, 0.0024, 0.0854], ["Si", 0.2466, 0.2562, 0.0841], ["Si", 0.9964, 0.5014, 0.0829], ["Si", 0.2522, 0.751, 0.0858], ["Si", 0.5012, 0.9978, 0.0847], ["Si", 0.7482, 0.2497, 0.0824], ["Si", 0.4998, 0.4941, 0.0848], ["Si", 0.7506, 0.7509, 0.0836], ["Si", 0.1166, 0.3733, 0.0391], ["Si", 0.3771, 0.1293, 0.0448], ["Si", 0.1293, 0.8825, 0.0453], ["Si", 0.3747, 0.6215, 0.0447], ["Si", 0.6141, 0.3678, 0.0385], ["Si", 0.8743, 0.1204, 0.0402], ["Si", 0.6231, 0.8729, 0.0405], ["Si", 0.8728, 0.6287, 0.0385], ["Si", 0.0152, 0.2222, 0.996], ["Si", 0.2352, 0.0287, 0.0042], ["Si", 0.0261, 0.7475, 0.0019], ["Si", 0.225, 0.5274, 0.0031], ["Si", 0.5128, 0.2085, 0.9943], ["Si", 0.7336, 0.011, 0.9971], ["Si", 0.514, 0.7245, 0.0016], ["Si", 0.7198, 0.5179, 0.0007], ["O", 0.4975, 0.0776, 0.6663], ["Sn", 0.83, 0.8156, 0.6601], ["O", 0.4572, 0.0008, 0.468], ["Sn", 0.1709, 0.9374, 0.7582], ["O", 0.3667, 0.3811, 0.6765], ["O", 0.7964, 0.4916, 0.8711], ["Sn", 0.8639, 0.3837, 0.9172], ["Sn", 0.3324, 0.9302, 0.5031], ["O", 0.2361, 0.7316, 0.9065], ["O", 0.3821, 0.3262, 0.5967], ["O", 0.6299, 0.1169, 0.9888], ["O", 0.8903, 0.4464, 0.786], ["O", 0.4221, 0.1854, 0.8605], ["O", 0.3751, 0.3746, 0.4387], ["O", 0.6759, 0.9022, 0.643], ["O", 0.6584, 0.5352, 0.7527], ["O", 0.6021, 0.5239, 0.6704], ["O", 0.4854, 0.0381, 0.79], ["O", 0.1731, 0.1152, 0.8056], ["Sn", 0.421, 0.714, 0.9008], ["O", 0.9865, 0.7731, 0.541], ["O", 0.6889, 0.8788, 0.8011], ["O", 0.2542, 0.8544, 0.8065], ["O", 0.6444, 0.0301, 0.7294], ["Zn", 0.9084, 0.5784, 0.8368], ["O", 0.9984, 0.9098, 0.7712], ["O", 0.6644, 0.0567, 0.8611], ["O", 0.0567, 0.5297, 0.5846], ["O", 0.6912, 0.2514, 0.8014], ["O", 0.4575, 0.5309, 0.9035], ["Zn", 0.3801, 0.7289, 0.5755], ["O", 0.4682, 0.2748, 0.7538], ["Sn", 0.7357, 0.4047, 0.6552], ["Sn", 0.6266, 0.9541, 0.5843], ["O", 0.5854, 0.7065, 0.8724], ["O", 0.6282, 0.6362, 0.5488], ["Zn", 0.3514, 0.7225, 0.7779], ["O", 0.2103, 0.7714, 0.7302], ["O", 0.9904, 0.4995, 0.9368], ["O", 0.974, 0.2687, 0.8516], ["O", 0.6195, 0.4071, 0.6039], ["O", 0.0577, 0.6354, 0.8621], ["O", 0.6362, 0.1294, 0.4379], ["Sn", 0.3678, 0.4579, 0.8521], ["O", 0.7451, 0.4526, 0.9573], ["O", 0.0196, 0.8172, 0.9559], ["O", 0.958, 0.0195, 0.8881], ["Zn", 0.8038, 0.0978, 0.905], ["Sn", 0.8635, 0.21, 0.5772], ["O", 0.4848, 0.0739, 0.572], ["Sn", 0.6682, 0.4541, 0.5407], ["O", 0.8409, 0.2657, 0.4598], ["O", 0.2247, 0.7775, 0.6066], ["O", 0.1068, 0.6192, 0.6579], ["O", 0.0069, 0.0376, 0.4703], ["Sn", 0.8006, 0.7147, 0.5424], ["O", 0.8803, 0.4903, 0.6862], ["Sn", 0.5543, 0.6491, 0.7148], ["O", 0.189, 0.2199, 0.4629], ["Sn", 0.6908, 0.0857, 0.6709], ["Sn", 0.0478, 0.7158, 0.5996], ["O", 0.4087, 0.6448, 0.666], ["O", 0.8538, 0.0819, 0.796], ["Sn", 0.0244, 0.459, 0.6434], ["O", 0.1284, 0.1238, 0.9876], ["O", 0.0943, 0.0517, 0.7059], ["Zn", 0.1293, 0.1342, 0.5671], ["Zn", 0.6293, 0.5309, 0.8797], ["O", 0.7284, 0.7312, 0.4767], ["Sn", 0.4614, 0.9831, 0.7239], ["O", 0.0139, 0.2626, 0.5411], ["O", 0.464, 0.9095, 0.8883], ["O", 0.8186, 0.8139, 0.8685], ["O", 0.8514, 0.7005, 0.6078], ["O", 0.94, 0.2281, 0.7394], ["Sn", 0.8368, 0.5749, 0.744], ["O", 0.0218, 0.4396, 0.4729], ["Zn", 0.0522, 0.9108, 0.5101], ["Sn", 0.3588, 0.173, 0.7992], ["O", 0.1296, 0.6422, 0.995], ["O", 0.3889, 0.5585, 0.5806], ["O", 0.7389, 0.257, 0.9013], ["Zn", 0.8729, 0.8475, 0.809], ["Zn", 0.1808, 0.7355, 0.8409], ["O", 0.1152, 0.6359, 0.4395], ["Sn", 0.3868, 0.0682, 0.9094], ["O", 0.8568, 0.0008, 0.6829], ["O", 0.4471, 0.2021, 0.948], ["Zn", 0.6022, 0.2526, 0.8641], ["O", 0.4127, 0.5695, 0.7493], ["Sn", 0.3431, 0.405, 0.7397], ["O", 0.3012, 0.9735, 0.9619], ["Sn", 0.0787, 0.1197, 0.8593], ["Zn", 0.0314, 0.0227, 0.6493], ["Zn", 0.5951, 0.3883, 0.7793], ["O", 0.7786, 0.9688, 0.9506], ["O", 0.4733, 0.8573, 0.601], ["O", 0.5123, 0.3671, 0.5267], ["O", 0.3046, 0.0703, 0.7427], ["Zn", 0.916, 0.0372, 0.7391], ["O", 0.2102, 0.0384, 0.8927], ["Zn", 0.0119, 0.2362, 0.4763], ["Sn", 0.143, 0.5497, 0.9111], ["O", 0.8802, 0.8695, 0.4358], ["Sn", 0.3334, 0.4174, 0.5399], ["O", 0.3341, 0.9089, 0.6755], ["O", 0.7288, 0.276, 0.5428], ["O", 0.163, 0.3975, 0.7324], ["O", 0.4533, 0.7682, 0.9589], ["Sn", 0.454, 0.4812, 0.6323], ["O", 0.336, 0.7138, 0.4197], ["O", 0.9513, 0.2485, 0.9513], ["O", 0.7523, 0.7133, 0.7052], ["O", 0.2619, 0.4937, 0.9562], ["O", 0.6239, 0.6288, 0.9902], ["O", 0.2112, 0.4144, 0.8775], ["O", 0.0108, 0.8427, 0.6464], ["Sn", 0.1054, 0.2342, 0.7162], ["O", 0.7066, 0.2588, 0.6877], ["O", 0.7138, 0.1179, 0.6068], ["O", 0.3036, 0.356, 0.8021], ["O", 0.198, 0.839, 0.4731], ["O", 0.2006, 0.996, 0.5373], ["Zn", 0.8982, 0.8635, 0.917], ["O", 0.4199, 0.7819, 0.5187], ["O", 0.836, 0.5307, 0.5321], ["O", 0.4844, 0.8036, 0.7398], ["Sn", 0.3783, 0.0009, 0.6234], ["Sn", 0.8785, 0.2702, 0.7976], ["O", 0.8944, 0.6831, 0.7878], ["O", 0.9772, 0.0779, 0.5953], ["Sn", 0.6693, 0.062, 0.7936], ["Zn", 0.2774, 0.2659, 0.6404], ["O", 0.1012, 0.2957, 0.6554], ["Zn", 0.1716, 0.886, 0.9299], ["O", 0.8773, 0.3579, 0.6169], ["O", 0.2298, 0.1044, 0.6192], ["Sn", 0.6438, 0.8727, 0.8619], ["Zn", 0.9986, 0.4509, 0.5326], ["O", 0.7422, 0.8896, 0.5449], ["O", 0.5449, 0.5401, 0.4652], ["Zn", 0.5527, 0.6915, 0.4943], ["Sn", 0.2507, 0.7408, 0.6709], ["O", 0.5428, 0.4119, 0.8381], ["Zn", 0.5476, 0.2399, 0.5704], ["O", 0.3457, 0.6391, 0.8359]]}, "definitions": "The barrier for holes is the channel's valence edge less the insulator's, and that for electrons is the insulator's conduction edge less the channel's. By our own rule, the glass's valence edge passes over one filled level for every 20 anions, which in oxides usually puts it 0.2 to 0.7 eV under the highest, and with nitrogen can put it further. Its conduction edge passes over up to as many empty levels that are spread over fewer than ten atoms.", "notes_on_the_results": {"why_null": "Most of this design's stacks have no gap, so charge can cross their interfaces and pin the line-up. The mean barriers are left null, as are those of each stack with no gap."}, "run_times": ["r²SCAN and HSE06 on the channel's crystal in our DFT code (8 atoms): 26 s on 16 vCPUs (Intel Xeon).", "melt, quench and vibrations of the glass with PET-MAD, 6 runs (117 atoms): 1,052 to 2,542 s each on 4 vCPUs (AMD EPYC, Intel Xeon).", "r²SCAN relaxation of the glass in our DFT code, 6 runs (117 atoms): 129 to 874 s each on 16 vCPUs (AMD EPYC, Intel Xeon).", "levels of the glass in our DFT code, once with HSE06 and twice with dielectric-dependent PBE0, 6 runs (117 atoms): 450 to 841 s each on 16 vCPUs (AMD EPYC, Intel Xeon).", "melt and quench of the insulator on the channel with PET-MAD, 10 runs (234 atoms): 573 to 1,590 s each on 16 vCPUs (AMD EPYC, Intel Xeon).", "r²SCAN relaxation of the stack in our DFT code, 10 runs (234 atoms): 119 to 229 s each on 16 vCPUs (AMD EPYC, Intel Xeon)."]}